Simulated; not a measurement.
{"property": "hyperfine couplings of a paramagnetic defect, as ESR and ENDOR would see them", "host": "bixbyite Y₂O₃", "formula": "Y2O3", "defect": "N on a site of O", "symbol": "N_O", "charge": 0, "spin_S": "1/2", "method": "Every coupling is calculated by DFT, and not measured, in the plane-wave PAW program VASP 6.6.1 (a patched build), with the tensors as in Szász, Hornos, Marsman and Gali (Phys. Rev. B 88, 075202). Each is under its method's name: the screened hybrid HSE06; DD-PBE0, an unscreened hybrid with a share of 1/ε∞ = 0.267 of exact exchange (with ε∞ from r²SCAN in our DFT code); the meta-GGA r²SCAN; or the GGA PBEsol. With less exact exchange a trapped carrier tends to spread further. The cell has 160 sites, on r²SCAN's lattice from our DFT code, with the Γ point alone, a cutoff of 400 eV and the PAW files N, O and Y_sv. The starting structure and the spin came from an earlier search over sites, shapes and spins, in r²SCAN and HSE06 in our DFT code. HSE06 relaxed it at that spin, aiming at forces under 0.05 eV/Å. Each method was then made self-consistent at that one structure and spin, from HSE06's orbitals. The contact term includes VASP's perturbative term for the core's polarisation at N and O, which VASP finds with a GGA's potential in every method. It leaves out the frozen core's polarisation at Y. The calculation is scalar-relativistic, with no spin–orbit coupling, and so has no g shift and no orbital term. It has no vibrations either. Nuclear spins, moments and abundances are from EasySpin's table, after Stone (IAEA INDC(NDS)-0658 and 0650).", "lab_check": "For nuclei other than transition-metal guests' own, the method passed its check against 73 measured couplings of 45 centres: HSE06's median error in a coupling's size was 7%, with 65 within 30%. DD-PBE0's was 7%, r²SCAN's 10% and PBEsol's 19%. HSE06's median error in 16 measured quadrupole couplings' sizes was 8%, and 58 of 71 centres had the point group of their source's model. Signs weren't checked, and many of the measured values were read from abstracts or from others' tables. Another 8 measured centres have no finished calculation.", "known_error": "In tests in HSE06 on a few centres, the largest coupling of the atom with the most spin changed by up to 7% in a cell twice as large (5 centres, in SiC, AlN, Si₃N₄ and HfO₂), by up to 3% with a higher cutoff and finer grids (9 centres), and by under 1% when relaxed further (10). In the first two of those tests, weaker couplings changed by up to 11% and 6%. All of those were at the Γ point. For five more centres in smaller cells of InGaZnO₄, In₂O₃ and ZnO, three of them at a mean-value point, the higher cutoff and finer grids changed none by over 4%. In narrower gaps the spin reaches further, and the errors are larger: for Se⁺ in Si, in PBEsol, 512 sites on a mesh changed the nearest Si's coupling by about 20%, and a weaker one by over a factor of two. Each PAW file was tested on a few small radicals or free ions, against all-electron X2C in PySCF in the same functional, with the coupling's operator by our own code. Each isotope below has VASP's error in a for the worst test with s-like spin, and for the worst with pure p or d spin, whose a comes from polarisation alone, where there was such a test. Those errors are percentages of the all-electron HSE06 value, and a positive one lies on the side away from zero. With p or d spin, much of r²SCAN's and PBEsol's difference from HSE06 in a is this error in the core's treatment, so b and the atoms' spins compare the functionals more fairly. The field gradients weren't tested in that way. Quadrupole couplings of B, Zn, Ga, Ge and In may be somewhat off. Searching 61 defects again, with three times the random moves, found a lower state at 7 of their 183 stable charges (4%).", "definitions": "Couplings are for H = S·A·I, with the state's whole spin S, and include the sign of the isotope's magnetic moment. The isotropic part a is the contact term. The axial part b is half of the dipolar principal value of largest size, so an axial tensor has a + 2b along its axis and a − b across it. At g = 2, 28.0 MHz splits a line by 1 mT. Vzz is the electric field gradient's principal value of largest size, and η is |Vxx − Vyy|/|Vzz|. In the methods other than HSE06, b and Vzz are from the principal values whose axes lie nearest to HSE06's. An atom's spin is the net spin, in electrons, of all the space that is nearer to it than to any other atom, so a vacancy's is shared among its neighbours. The parts by angular momentum are those within its PAW sphere, which misses much of a diffuse orbital and can take in some of a neighbour's. Places are in Å from the defect's middle. They and the axes are in the Cartesian frame of the primitive cell below. A small v is a vacancy.", "structure_in_HSE06": {"in_words": "One N lies on a 4-fold site of O, with 4 Y at 2.29 to 2.42 Å and 3 O at 2.94 to 2.95 Å.", "atoms_as_element_x_y_z_spin": ["N 0.00 0.00 0.00 0.86", "Y 1.04 1.11 -1.71 -0.01", "Y -1.68 0.76 1.41 0.00", "Y 1.01 -1.61 1.39 0.00", "Y -1.29 -1.58 -1.30 0.04", "O -0.47 -0.19 -2.89 0.02", "O -2.90 -0.53 -0.12 0.02", "O -0.37 -0.53 2.88 0.01", "O -0.48 -2.96 0.31 0.00", "O 2.07 2.23 -0.04 0.03"]}, "spin_on_all_atoms_by_element": {"HSE06": {"N": 0.86, "O": 0.1, "Y": 0.03}, "DD-PBE0": {"N": 0.87, "O": 0.1, "Y": 0.03}, "r²SCAN": {"N": 0.84, "O": 0.13, "Y": 0.03}, "PBEsol": {"N": 0.78, "O": 0.19, "Y": 0.03}}, "isotopes": {"¹⁴N": {"I": "1", "γ/2π_MHz/T": 3.078, "Q_barn": 0.02044, "natural_abundance_percent": 99.632, "tests_on_radicals": {"with s-like spin": {"all_electron_a_in_HSE06_MHz": 127, "VASP's_error_percent": {"HSE06": 2, "r²SCAN": 13, "PBEsol": 5}}, "with pure p spin": {"all_electron_a_in_HSE06_MHz": 26.2, "VASP's_error_percent": {"HSE06": 6, "r²SCAN": 67, "PBEsol": 22}}, "VASP's_error_in_b_in_HSE06_percent": 3}}, "⁸⁹Y": {"I": "1/2", "γ/2π_MHz/T": -2.095, "natural_abundance_percent": 100.0, "tests_on_radicals": {"with pure d spin": "none", "with s-like spin": {"all_electron_a_in_HSE06_MHz": -782, "VASP's_error_percent": {"HSE06": 3, "r²SCAN": 4, "PBEsol": 3}}, "VASP's_error_in_b_in_HSE06_percent": 8}}, "¹⁷O": {"I": "5/2", "γ/2π_MHz/T": -5.774, "Q_barn": -0.0256, "natural_abundance_percent": 0.038, "tests_on_radicals": {"with s-like spin": {"all_electron_a_in_HSE06_MHz": -275, "VASP's_error_percent": {"HSE06": 3, "r²SCAN": 15, "PBEsol": 6}}, "with pure p spin": {"all_electron_a_in_HSE06_MHz": -58.8, "VASP's_error_percent": {"HSE06": 5, "r²SCAN": 69, "PBEsol": 19}}, "VASP's_error_in_b_in_HSE06_percent": 2}}}, "about_the_shells": "No symmetry was imposed on the runs. The approximate point group has those of the crystal's operations that keep the nearby atoms within 0.07 Å (0.2 Å in a flexible network, if its bonds match), and the main spins and their couplings within 15%, in HSE06 or on a mesh if one was run. Spins and tensors are averaged over it, since the supercell and its k-point often have less symmetry than the defect. Where they split like nuclei by more than that, the group found is too low. A shell is the nuclei of one element that lie about as far from the defect's middle and whose principal values match within about 5% of the largest, by symmetry or by chance. Its values are their mean, and its place, neighbours and axis are those of one of them. Only the defect's own atoms, those with the most spin and the most strongly coupled are given, and none that lies nearly as close to the defect's image in the next cell. The values are for one frozen structure, whose spin can be gathered on fewer atoms than ESR finds. A real centre that hops or tunnels between like distortions shows their average, and one on another of the host's sites may differ.", "approximate_point_group": "C1", "shells": [{"nucleus": "¹⁴N", "count": 1, "role": "the defect's own and the one with the most spin in HSE06", "place_Å": "0.00 0.00 0.00", "neighbours": "4 Y at 2.29 to 2.42 Å", "spin_on_each_atom": {"HSE06": 0.862, "DD-PBE0": 0.866, "r²SCAN": 0.841, "PBEsol": 0.776}, "spin_in_its_sphere_in_HSE06": {"s": 0.015, "p": 0.517}, "isotropic_a_MHz": {"HSE06": 12.2, "DD-PBE0": 12.3, "r²SCAN": 35.7, "PBEsol": 12.0}, "core's_part_of_a_in_HSE06_MHz": -36.6, "axial_b_MHz": {"HSE06": 35.9, "DD-PBE0": 36.0, "r²SCAN": 35.9, "PBEsol": 32.1}, "principal_values_in_HSE06_MHz": [84.0, -24.0, -23.3], "axis_of_b_in_HSE06": "0.60 0.49 0.63", "quadrupole_coupling_eQVzz/h_MHz": {"HSE06": 6.54, "DD-PBE0": 6.57, "r²SCAN": 6.37, "PBEsol": 5.88}, "η_in_HSE06": 0.16}, {"nucleus": "⁸⁹Y", "count": 1, "place_Å": "-1.29 -1.58 -1.30", "from_the_nearest_atom_with_the_most_spin_Å": 2.42, "neighbours": "5 O at 2.22 to 2.33 Å and 1 N at 2.42 Å", "spin_on_each_atom": {"HSE06": 0.038, "DD-PBE0": 0.038, "r²SCAN": 0.035, "PBEsol": 0.034}, "spin_in_its_sphere_in_HSE06": {"s": 0.004, "p": 0.038, "d": 0.031, "f": 0.009}, "isotropic_a_MHz": {"HSE06": -27.9, "DD-PBE0": -28.6, "r²SCAN": -27.1, "PBEsol": -16.8}, "axial_b_MHz": {"HSE06": -7.63, "DD-PBE0": -7.67, "r²SCAN": -8.1, "PBEsol": -7.4}, "principal_values_in_HSE06_MHz": [-43.2, -20.3, -20.2], "axis_of_b_in_HSE06": "0.57 0.63 0.53"}, {"nucleus": "¹⁷O", "count": 1, "place_Å": "2.07 2.23 -0.04", "from_the_nearest_atom_with_the_most_spin_Å": 3.04, "neighbours": "4 Y at 2.26 to 2.33 Å", "spin_on_each_atom": {"HSE06": 0.026, "DD-PBE0": 0.026, "r²SCAN": 0.032, "PBEsol": 0.043}, "spin_in_its_sphere_in_HSE06": {"s": 0.001, "p": 0.023}, "isotropic_a_MHz": {"HSE06": -8.72, "DD-PBE0": -8.69, "r²SCAN": -10.7, "PBEsol": -8.12}, "core's_part_of_a_in_HSE06_MHz": 3.72, "axial_b_MHz": {"HSE06": -4.6, "DD-PBE0": -4.49, "r²SCAN": -5.61, "PBEsol": -6.81}, "principal_values_in_HSE06_MHz": [-17.9, -4.14, -4.1], "axis_of_b_in_HSE06": "0.61 0.74 -0.26", "quadrupole_coupling_eQVzz/h_MHz": {"HSE06": 0.65, "DD-PBE0": 0.65, "r²SCAN": 0.77, "PBEsol": 0.79}, "η_in_HSE06": 0.61}, {"nucleus": "¹⁷O", "count": 1, "place_Å": "-2.89 -2.61 -2.44", "from_the_nearest_atom_with_the_most_spin_Å": 4.6, "neighbours": "4 Y at 2.22 to 2.34 Å", "spin_on_each_atom": {"HSE06": 0.015, "DD-PBE0": 0.014, "r²SCAN": 0.02, "PBEsol": 0.029}, "spin_in_its_sphere_in_HSE06": {"s": 0.001, "p": 0.013}, "isotropic_a_MHz": {"HSE06": -6.45, "DD-PBE0": -6.42, "r²SCAN": -7.56, "PBEsol": -6.33}, "core's_part_of_a_in_HSE06_MHz": 2.15, "axial_b_MHz": {"HSE06": -2.65, "DD-PBE0": -2.53, "r²SCAN": -3.38, "PBEsol": -4.49}, "principal_values_in_HSE06_MHz": [-11.8, -3.82, -3.78], "axis_of_b_in_HSE06": "0.77 0.34 0.55", "quadrupole_coupling_eQVzz/h_MHz": {"HSE06": -0.69, "DD-PBE0": -0.71, "r²SCAN": -0.73, "PBEsol": -0.57}, "η_in_HSE06": 0.85}, {"nucleus": "¹⁷O", "count": 1, "place_Å": "-0.47 -0.19 -2.89", "from_the_nearest_atom_with_the_most_spin_Å": 2.94, "neighbours": "4 Y at 2.26 to 2.32 Å", "spin_on_each_atom": {"HSE06": 0.019, "DD-PBE0": 0.018, "r²SCAN": 0.023, "PBEsol": 0.032}, "spin_in_its_sphere_in_HSE06": {"s": 0.001, "p": 0.015}, "isotropic_a_MHz": {"HSE06": -3.83, "DD-PBE0": -3.84, "r²SCAN": -5.18, "PBEsol": -3.0}, "core's_part_of_a_in_HSE06_MHz": 2.54, "axial_b_MHz": {"HSE06": -3.34, "DD-PBE0": -3.26, "r²SCAN": -3.99, "PBEsol": -5.1}, "principal_values_in_HSE06_MHz": [-10.5, -0.56, -0.43], "axis_of_b_in_HSE06": "0.20 0.23 0.95", "quadrupole_coupling_eQVzz/h_MHz": {"HSE06": -0.88, "DD-PBE0": -0.89, "r²SCAN": -0.96, "PBEsol": -0.93}, "η_in_HSE06": 0.56}, {"nucleus": "¹⁷O", "count": 1, "place_Å": "-2.90 -0.53 -0.12", "from_the_nearest_atom_with_the_most_spin_Å": 2.95, "neighbours": "4 Y at 2.25 to 2.34 Å", "spin_on_each_atom": {"HSE06": 0.016, "DD-PBE0": 0.015, "r²SCAN": 0.019, "PBEsol": 0.027}, "spin_in_its_sphere_in_HSE06": {"s": 0.001, "p": 0.014}, "isotropic_a_MHz": {"HSE06": -3.31, "DD-PBE0": -3.28, "r²SCAN": -4.14, "PBEsol": -2.38}, "core's_part_of_a_in_HSE06_MHz": 2.24, "axial_b_MHz": {"HSE06": -2.96, "DD-PBE0": -2.87, "r²SCAN": -3.44, "PBEsol": -4.44}, "principal_values_in_HSE06_MHz": [-9.23, -0.41, -0.3], "axis_of_b_in_HSE06": "0.92 0.36 0.13", "quadrupole_coupling_eQVzz/h_MHz": {"HSE06": -0.6, "DD-PBE0": -0.61, "r²SCAN": -0.66, "PBEsol": -0.49}, "η_in_HSE06": 0.4}, {"nucleus": "⁸⁹Y", "count": 1, "place_Å": "1.04 1.11 -1.71", "from_the_nearest_atom_with_the_most_spin_Å": 2.29, "neighbours": "5 O at 2.26 to 2.32 Å and 1 N at 2.29 Å", "spin_on_each_atom": {"HSE06": -0.006, "DD-PBE0": -0.006, "r²SCAN": -0.008, "PBEsol": -0.007}, "spin_in_its_sphere_in_HSE06": {"s": -0.002, "p": -0.005, "d": -0.007, "f": 0.002}, "isotropic_a_MHz": {"HSE06": 8.07, "DD-PBE0": 8.19, "r²SCAN": 9.03, "PBEsol": 7.46}, "axial_b_MHz": {"HSE06": -0.21, "DD-PBE0": -0.22, "r²SCAN": -0.17, "PBEsol": -0.09}, "principal_values_in_HSE06_MHz": [8.43, 8.13, 7.66], "axis_of_b_in_HSE06": "0.39 0.17 0.90"}, {"nucleus": "⁸⁹Y", "count": 1, "place_Å": "-1.68 0.76 1.41", "from_the_nearest_atom_with_the_most_spin_Å": 2.32, "neighbours": "5 O at 2.24 to 2.35 Å and 1 N at 2.32 Å", "spin_on_each_atom": {"HSE06": -0.003, "DD-PBE0": -0.003, "r²SCAN": -0.005, "PBEsol": -0.004}, "spin_in_its_sphere_in_HSE06": {"s": -0.001, "p": -0.003, "d": -0.006, "f": 0.002}, "isotropic_a_MHz": {"HSE06": 6.58, "DD-PBE0": 6.64, "r²SCAN": 6.95, "PBEsol": 5.38}, "axial_b_MHz": {"HSE06": -0.4, "DD-PBE0": -0.41, "r²SCAN": -0.42, "PBEsol": -0.41}, "principal_values_in_HSE06_MHz": [7.03, 6.92, 5.78], "axis_of_b_in_HSE06": "0.96 0.21 -0.18"}], "agreement_between_methods": {"about": "Each is against HSE06. The overlap is 1 − Σ|s − s′|/Σ(|s| + |s′|) over all atoms, and is 1 where their spins are the same. The counts and the mean are over the shells above that have a principal value of 5 MHz or more in HSE06, and the mean is of the changes' sizes, in the principal value whose axis lies nearest to that of HSE06's largest. DD-PBE0 has nearly HSE06's share of exact exchange in this host, so their agreement is little test.", "DD-PBE0": {"overlap_of_the_atoms'_spins": 1.0, "shells_with_the_same_sign_of_a": "8 of 8", "same_strongest_shell": true, "mean_change_in_the_largest_principal_value_percent": 2}, "r²SCAN": {"overlap_of_the_atoms'_spins": 0.97, "shells_with_the_same_sign_of_a": "8 of 8", "same_strongest_shell": true, "mean_change_in_the_largest_principal_value_percent": 17}, "PBEsol": {"overlap_of_the_atoms'_spins": 0.91, "shells_with_the_same_sign_of_a": "8 of 8", "same_strongest_shell": true, "mean_change_in_the_largest_principal_value_percent": 20}}, "host_crystal": {"space_group": "Ia-3", "primitive_cell_Å": ["5.3045 5.3045 5.3045", "5.3045 -5.3045 -5.3045", "-5.3045 5.3045 -5.3045"], "supercell_matrix": [[-1, 1, 0], [0, -1, 1], [1, 2, 1]], "nearest_image_Å": 15}, "run_times": ["a rough start in PBEsol or PBEsol+U, an HSE06 relaxation, and the couplings in HSE06 and then in the three other methods, in VASP (160 atoms): 4,380 s on 32 vCPUs (AMD EPYC)."]}